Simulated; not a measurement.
{"material": "amorphous Si₄₁H₃₂C₂₇ at 2.045 g/cm³", "nominal_atomic_percent": {"C": 27.0, "H": 32.0, "Si": 41.0}, "how_its_cells_were_made": "Learned potentials (NEPs) cooled 6 melts of about 129 atoms (starting temperature 3100 to 3500 K) at 6.7 to 29 K/ps, at the stated density. Of several coolings of each, the amorphous one of lowest energy was annealed by the learned potential PET-MAD. The amorphous ones were 1 from NEP89 and 5 from the NEP fitted to PBEsol. VASP, in r²SCAN+rVV10 without spin, then relaxed each glass's atoms at 0 K. Springs hindered gas molecules from forming while it was hot. The density is an input. So fast a quench leaves far more dangling bonds than a real film has, and the composition may really crystallise or unmix.", "caution": "Some of these results are doubtful; see the notes after them.", "remarks": ["Some of these results are doubtful; see the notes after them."], "cells": 6, "density": {"method": "It's an input.", "g_per_cm3": 2.05}, "pressure": {"method": "The static pressure at that density, in r²SCAN+rVV10 by our DFT code.", "known_error": "It was within 1.5 GPa of VASP's in 19 films. It depends on the quench, and isn't a prediction of a deposited film's stress.", "gpa": -1.7}, "thermal_conductivity": {"method": "Calculated by the harmonic theory of Allen and Feldman, in r²SCAN+rVV10 without spin, by our plane-wave PAW DFT code. That relaxed each cell's atoms again at its volume, to 0.003 eV/Å, and found its force constants by perturbation theory, at 500 eV and the k-point (¼, ¼, ¼). They were interpolated to 4×4×4 wavevectors, with the long-ranged forces of the Born charges. Those forces are left out in cell 1, where the filled and empty levels at that k-point, which may be a defect's, lie within 0.5 eV, and the levels there are smeared by 0.05 eV. A mode's diffusivity sums its couplings to the others by the heat flux, and we gave that sum's delta function a Gaussian's standard deviation of 1.4 to 1.6 meV, which is four spacings of the lower half of the modes. The modes have Bose–Einstein statistics, and the structure is frozen at every temperature. Anharmonicity, the long free paths of sound waves, any electrons' heat and a film's interfaces are left out.", "known_error": "It failed its check, and can read far too low. For 17 films of silicon nitride, silicon and carbon at room temperature, it gave a median 0.7 of the measured value, and 0.4 to 1.0 for eight in ten. It told them apart no better than one constant does. Hydrogenated silicon came out at a third of the measured value, and a bulk diamond-like carbon at under a tenth. Three carbon films read 0.8 to 1.5 at room temperature, and 0.4 to 0.9 at 100 K.", "numerical_tests": "In tests on ten networks' cells, more k-points moved the value at 300 K by 1% or less, and the Born charges' forces by up to 3%. Twice the atoms raised silicon's by 11%. VASP's force constants, with our own sum, agreed within about 1% in one cell.", "cautions": ["Some of these results are doubtful; see the notes after them."], "at_300_k_w_per_m_k": 0.644, "its_standard_error_over_the_cells": 0.02, "by_cell_at_300_k_w_per_m_k": {"1": 0.571, "2": 0.678, "3": 0.64, "4": 0.668, "5": 0.657, "6": 0.653}, "thermal_diffusivity_at_300_k_mm2_per_s": 0.363, "by_temperature_w_per_m_k": {"100 K": 0.296, "150 K": 0.429, "200 K": 0.524, "250 K": 0.593, "300 K": 0.644, "400 K": 0.712, "500 K": 0.752, "600 K": 0.777}, "notes_on_the_results": {"cautions": ["In cells 2, 4, 5 and 6, halving or doubling the Gaussian changes the value at 100 K by 12 to 15%."]}}, "minimum_thermal_conductivity": {"method": "Cahill and Pohl's formula, for comparison, with the speeds of sound from Voigt's averages of VASP's r²SCAN+rVV10 elastic constants. For those a learned potential proposed how the ions follow a strain.", "known_error": "For 17 films, the value at 300 K was a median 0.75 of the measured one, and 0.55 to 1.5 for eight in ten. It told them apart no better than one constant does.", "longitudinal_and_transverse_speeds_km_per_s": [7.4, 4.51], "at_300_k_w_per_m_k": 1.3, "at_high_temperature_w_per_m_k": 1.7}, "thermodynamics": {"method": "Our harmonic sums over the same r²SCAN+rVV10 modes of our DFT code, at constant volume.", "known_error": "They weren't checked against measurements. They leave out anharmonicity, expansion, the glass transition and the configurational entropy.", "heat_capacity_j_per_g_k": {"100 K": 0.237, "150 K": 0.419, "200 K": 0.59, "250 K": 0.741, "300 K": 0.868, "400 K": 1.06, "500 K": 1.18, "600 K": 1.27}, "vibrational_entropy_at_300_k_j_per_k_and_mole_of_atoms": 10.4, "zero_point_energy_mev_per_atom": 138.0}, "vibrations": {"method": "Our sums over the same harmonic r²SCAN+rVV10 modes and Allen–Feldman diffusivities of our DFT code, with the cells pooled. A participation ratio is 1 where all atoms share a mode's energy equally.", "known_error": "They weren't checked against measurements. In four cells of various glasses, VASP's wavenumbers agreed within about 5 cm⁻¹ (root mean square). So small a cell describes the lowest band poorly, and overstates a localised mode's participation ratio.", "columns": ["per cent of the modes", "their mean diffusivity in mm²/s", "per cent of the conductivity at 300 K", "their mean participation ratio at Γ", "per cent of the infrared intensity at Γ, by the Born charges of cells 2, 3, 4, 5 and 6"], "by_wavenumber_per_cm": {"0 to 200": [9.9, 0.756, 38.2, 0.24, 0.5], "200 to 400": [22.6, 0.414, 41.7, 0.31, 1.7], "400 to 600": [16.2, 0.193, 10.9, 0.23, 5.3], "600 to 800": [20.7, 0.133, 6.0, 0.2, 48.9], "800 to 1000": [17.1, 0.129, 3.3, 0.16, 29.3], "1000 to 1200": [1.3, 0.007, 0.0, 0.02, 1.1], "1200 to 1400": [0.9, 0.005, 0.0, 0.04, 0.2], "1400 to 1600": [0.7, 0.011, 0.0, 0.04, 0.0], "1600 to 1800": [0.2, 0.028, 0.0, 0.01, 2.4], "1800 to 2000": [0.1, 0.011, 0.0, 0.01, 1.3], "2000 to 2200": [4.8, 0.007, 0.0, 0.02, 6.1], "2200 to 2400": [3.8, 0.007, 0.0, 0.02, 3.2], "2800 to 3000": [0.4, 0.0, 0.0, 0.01, 0.0], "3000 to 3200": [1.4, 0.001, 0.0, 0.02, 0.0]}}, "dielectric_response": {"method": "Perturbation theory in r²SCAN+rVV10 by our DFT code, on a shifted 2×2×2 mesh, with the ions' part from the harmonic modes at Γ. One soft mode can dominate that part in a cell, so these are medians over cells 2, 3, 4, 5 and 6.", "known_error": "These weren't checked against measurements, and defect levels in a quenched cell's gap can inflate them. In 16 cells the electronic constant was a median 7% above that of a method in VASP, and the static one 11%.", "electronic_dielectric_constant": 5.8, "static_dielectric_constant": 8.2, "mean_born_charges_e": {"C": -2.4, "H": -0.51, "Si": 1.96}}, "notes_on_the_results": {"caution": ["Some or all of this glass's cells have partly unmixed, into domains about as wide as a cell. So the values can depend on the cell's size, and needn't be a uniform glass's."], "remarks": ["The cells together hold free molecules, which a real film might lose: 2 CH4."]}, "run_times": ["r²SCAN+rVV10 relaxation, perturbation theory and Allen–Feldman sums in our DFT code (130 atoms): 1,407 s on 16 vCPUs (AMD EPYC).", "r²SCAN+rVV10 relaxation, perturbation theory with a field and Allen–Feldman sums in our DFT code, 5 runs (126 to 132 atoms): 925 to 1,925 s each on 16 vCPUs (AMD EPYC)."]}